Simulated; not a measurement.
{"formula": "ScTaNb4", "space_group": "P-1", "property": "Bader charges", "method": {"name": "r²SCAN, with Bader's analysis of the density", "program": "our DFT code", "known_error": "In our tests on over 100 crystals, our DFT code's and VASP's mean charges of an element differed by 0.01 e in the median, and by about 0.3 e at most, in perchlorates, where our DFT code's match a calculation with all the electrons."}, "notes": ["Sites are numbered by element in the order of the structure's list, and are given only where an element's atoms differ by 0.05 e or more.", "A Bader charge is not an oxidation state: in a salt it's usually smaller, and in an alloy it also counts how the atoms share the space.", "Our own script averages the atoms' charges, and gives any maximum of the density on a bond between two like atoms of a non-metal or metalloid to those atoms.", "Electrons between the atoms, as in an electride, count as an atom's unless the density has a maximum there.", "The values leave out spin–orbit coupling."], "structure": {"cell": {"a": 3.32, "b": 5.569, "c": 6.823, "alpha": 111.61, "beta": 88.81, "gamma": 105.11}, "sites": [["Sc", "1a", 0, 0, 0], ["Ta", "1b", 0, 0, 0.5], ["Nb", "2i", 0.3343, 0.6488, 0.17], ["Nb", "2i", 0.3332, 0.6527, 0.6456]], "relaxed_in": "r²SCAN", "starting_structure": "a calculated one from the Alexandria database"}, "values": {"mean_charges_e": {"Sc": 1.28, "Ta": -0.27, "Nb": -0.25}, "charges_of_unlike_sites_e": {"Nb1": -0.31, "Nb2": -0.19}, "mean_basin_volumes_Å3": {"Sc": 11.8, "Ta": 20.7, "Nb": 20.1}}, "ground_state": {"method": "r²SCAN", "program": "our DFT code", "energy_above_hull_meV_per_atom": 102, "magnetic_order": "none"}, "run_times": {"this_property": ["Our DFT code, r²SCAN single point with Bader charges (6 atoms, 864 k-points): 23 s on 16 vCPUs (AMD EPYC)."]}}